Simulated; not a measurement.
{"formula": "BaNiSb", "space_group": "P2_13", "property": "electric field gradients and quadrupole couplings", "method": {"name": "r²SCAN+rVV10", "program": "our DFT code", "known_error": "In our tests on 74 crystals, 83 quadrupole couplings of various elements lay typically 10% from the measured ones, and within 25% four times in five, though small ones can be far off."}, "notes": ["The gradients are for atoms at rest. Vzz is the tensor's principal value of largest size. A coupling is the size of eQVzz/h, for the isotope's tabulated quadrupole moment Q (Stone, IAEA, INDC(NDS)-0833, 2021).", "Spin–orbit coupling is left out, which can move the gradients at and beside Sb. In our tests it moved some heavy elements' by next to nothing, and Bi's in Bi₂Se₃ by over half.", "The gradient at Ni is less sure than the known error says. In our repeats of gradients over 0.3 × 10²¹ V/m² that passed our other checks, our DFT code's and VASP's sizes differed by over a quarter at 17 of 48 sites of Ni and 12 of 44 of Ir, against 4% of all others."], "caution": "Some of these results are doubtful; see the notes after them.", "values": {"sites": {"Ba": {"Vzz_1e21_V_per_m2": -2.6, "asymmetry": 0.0, "isotope": "137Ba", "quadrupole_coupling_size_MHz": 14.9, "highest_NQR_line_MHz": 7.43}, "Ni": {"Vzz_1e21_V_per_m2": 1.34, "asymmetry": 0.0, "isotope": "61Ni", "quadrupole_coupling_size_MHz": 5.25, "highest_NQR_line_MHz": 2.62}, "Sb": {"Vzz_1e21_V_per_m2": 3.55, "asymmetry": 0.0, "Vzz_axis": "along ⟨111⟩", "isotope": "121Sb", "quadrupole_coupling_size_MHz": 46.6, "highest_NQR_line_MHz": 14.0}}}, "structure": {"cell": {"a": 6.871}, "sites": [["Ba", "4a", 0.1117, 0.1117, 0.1117], ["Ni", "4a", 0.8445, 0.8445, 0.8445], ["Sb", "4a", 0.4106, 0.4106, 0.4106]], "relaxed_in": "r²SCAN+rVV10", "starting_structure": "a calculated one from the Alexandria database"}, "ground_state": {"method": "r²SCAN+rVV10", "program": "our DFT code", "energy_above_hull_meV_per_atom": 112, "magnetic_order": "none"}, "notes_on_the_results": {"notes": ["Among the atoms of Sb, Vzz lies along 4 different directions.", "By Löwdin's projections, Sb's p orbital along the axis of Vzz holds 1.26 electrons, and the two across it 1.27 each on average. These counts move charge from anions to cations, so they compare only between sites with like neighbours, and to about 0.03 electron. In our tests an imbalance of under 0.2 electron followed the gradient poorly.", "At Ba and Ni, a coarser mesh of k-points may change the gradient by up to a quarter, or by 0.04 × 10²¹ V/m² where it is small."]}, "run_times": {"this_property": ["Our DFT code, r²SCAN+rVV10 single point with electric field gradients (12 atoms, 686 k-points): 38 s on 16 vCPUs (Intel Xeon).", "Our DFT code, r²SCAN+rVV10 single point with electric field gradients (12 atoms, 250 k-points): 66 s on 4 vCPUs (Intel Xeon).", "Our DFT code, r²SCAN+rVV10 single point (12 atoms, 250 k-points): 70 s on 4 vCPUs (Intel Xeon).", "Together these used 19 vCPU-minutes."]}}